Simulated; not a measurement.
{"formula": "Cs3SrV2F9", "space_group": "P-3m1", "property": "electric field gradients and quadrupole couplings", "method": {"name": "r²SCAN+U (U = 1 eV on V)", "program": "dft", "known_error": "In our tests on 74 crystals, none a known magnet or with a U, 83 quadrupole couplings lay typically 10% from the measured ones, but small ones can be far off, and in four salts with nearly degenerate d orbitals Fe's Mössbauer splittings were mostly 1.6 to 3 times too large."}, "notes": ["The gradients are for atoms at rest. Vzz is the tensor's principal value of largest size. A coupling is the size of eQVzz/h, for the isotope's tabulated quadrupole moment Q (Stone, IAEA, INDC(NDS)-0833, 2021). A site's number counts its element's sites in the structure's order.", "The gradients are those of the magnetic state, whose order, uneven filling of the orbitals or slight distortion can give a site a gradient or an asymmetry that the structure's symmetry forbids. Where it makes a site's atoms differ, the largest is given. An NQR line leaves out the hyperfine field of that order, which would split it.", "The remaining notes are on the crystal's structure and ground state.", "In our tests on five chlorides and bromides, the gap in r²SCAN with a U was up to 1.5 eV too narrow. We have tested no fluoride, whose gap may be several eV too narrow.", "r²SCAN+U can choose the wrong magnetic order, or give one to a crystal that really has none."], "structure": {"cell": {"a": 6.248, "c": 7.684}, "sites": [["Cs", "1a", 0, 0, 0], ["Cs", "2d", "1/3", "2/3", 0.3258], ["Sr", "1b", 0, 0, 0.5], ["V", "2d", "1/3", "2/3", 0.846], ["F", "3e", 0.5, 0, 0], ["F", "6i", 0.1783, 0.8217, 0.6843]], "relaxed_in": "r²SCAN+U (U = 1 eV on V)", "starting_structure": "a calculated one from the Alexandria database"}, "values": {"sites": {"Cs1": {"Vzz_1e21_V_per_m2": 4.09, "asymmetry": 0.0, "isotope": "133Cs", "quadrupole_coupling_size_MHz": 0.339, "highest_NQR_line_MHz": 0.073}, "Cs2": {"Vzz_1e21_V_per_m2": -1.37, "asymmetry": 0.0, "isotope": "133Cs", "quadrupole_coupling_size_MHz": 0.113, "highest_NQR_line_MHz": 0.024}, "Sr": {"Vzz_1e21_V_per_m2": -1.49, "asymmetry": 0.0, "isotope": "87Sr", "quadrupole_coupling_size_MHz": 11.0, "highest_NQR_line_MHz": 1.83}, "V": {"Vzz_1e21_V_per_m2": 0.032, "asymmetry": 0.0, "Vzz_axis": "along c", "isotope": "51V", "quadrupole_coupling_size_MHz": 0.04, "highest_NQR_line_MHz": 0.009}, "F1": {"Vzz_1e21_V_per_m2": 7.68, "asymmetry": 0.02}, "F2": {"Vzz_1e21_V_per_m2": 4.32, "asymmetry": 0.02}}}, "ground_state": {"method": "r²SCAN+U", "program": "dft", "energy_above_hull_meV_per_atom": 11, "magnetic_order": "antiferromagnetic"}, "notes_on_the_results": {"notes": ["By Löwdin's projections, V's d orbitals hold 3.46 electrons, and dxy + dx²−y² − (dxz + dyz)/2 − dz² is −0.01, with z along the axis of Vzz. These counts move charge from anions to cations, so they compare only between sites with like neighbours, and to about 0.03 electron. A positive imbalance makes Vzz more positive, but uneven p orbitals, which aren't counted, often outweigh it."]}, "run_times": {"this_property": ["r²SCAN+U single point with electric field gradients (15 atoms, 144 k-points, spin-polarised): 1.7 min on 4 vCPUs (Intel Xeon).", "r²SCAN+U single point (15 atoms, 144 k-points, spin-polarised): 2.0 min on 4 vCPUs (Intel Xeon).", "Together these used 15 vCPU-minutes."]}}